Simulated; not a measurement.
{"material": "amorphous SiO₂/largely crystalline HfO₂ with an oxide layer of 75% Sc and 25% Zr", "family": "dipole layers between amorphous silica and largely crystalline hafnia", "design": {"dopant": "Sc", "codopant": "Zr", "share": 25}, "added_cations_1e14_per_cm2": {"Sc": 5.44, "Zr": 1.81}, "method": "Learned potentials made this structure. NEP89 quenched the two films, and PET-MAD relaxed them, and then, with every mass set to 25 u, melted the middle of the stack at 5000 K, held it at 3200 K for 4.5 ps, cooled it to 1400 K in 9 ps and then to 100 K, and relaxed it. r²SCAN at 500 eV (PAW, Γ point, dipole correction) then relaxed it for up to 12 steps, towards 0.12 eV/Å. Atoms tagged 0 stayed where the potentials put them, and those tagged 2 moved as one body. The undoped stacks' and crystalline oxides' values were calculated beforehand in the DFT code, with the same PAW files. A threshold shift is the vacuum step of a blank, which is the same stack with a layer of HfO₂, less this stack's.", "check_against_measurements": "This method missed its check: for six elements, differences between mean shifts were 0.32 V off, where 0.25 was allowed and predicting no change gives 0.44. That supports a large change's direction, and not its size. The other quantities are unchecked. Measured with Sc alone, in other stacks: −0.05 V for a whole film of its oxide, with fixed charge taken out (Adachi et al., ECS Transactions 11(4), 157, 2007). No measured shift was compared for Zr.", "limits": "There is no silicon channel, gate metal or fixed charge, and the layer was put at the interface by hand. The potentials have no explicit long-range electrostatics. PET-MAD's energies favour large dipoles more than r²SCAN's do, so it probably exaggerates differences between layers. The slab's free faces can set its gap. The melt's height is fixed by an assumed volume for each oxide, which the added thickness mostly repeats.", "note": "This is one small glass. Its step scatters from glass to glass by 0.6 to 1.2 V, depending on the layer, so only the mean of many is a prediction. A state's shares are as the DFT code divides it among the atoms, and another division would give other shares.", "zero_of_the_shifts": "The blank only adds HfO₂ to HfO₂, which should shift nothing, yet its vacuum step lies 0.26 ± 0.05 V from that of the stack with no layer, for an unknown cause. So the zero of these shifts is unsure by about that much, and those from the blank were mostly more negative than the measured ones. This layer's mean shift is negative from the blank and positive from the stack with no layer, so the calculation doesn't show which way it moves a threshold.", "threshold_shift_of_all_cells_V": {"mean": -0.124, "standard_error": 0.065, "cells": 127, "mean_from_the_stack_with_no_layer": 0.14}, "r2SCAN": {"vacuum_step_hafnia_less_silica_eV": -0.275, "slab_gap_eV": 2.666, "highest_filled_state_shares": {"O": 0.95, "Si": 0.01, "Hf": 0.02, "Sc": 0.01, "Zr": 0.0}, "lowest_empty_state_shares": {"O": 0.44, "Si": 0.56, "Hf": 0.0, "Sc": 0.0, "Zr": 0.0}, "threshold_shift_V": -1.014, "largest_force_left_eV_per_angstrom": 0.055, "dopants": {"Sc": {"effective_coordination_number": 5.01, "oxygen_bond_angstrom": 2.102, "share_of_its_oxygens_on_Si": 0.23, "share_of_its_oxygens_on_Hf": 0.73}, "Zr": {"effective_coordination_number": 4.28, "oxygen_bond_angstrom": 1.989, "share_of_its_oxygens_on_Si": 0.14, "share_of_its_oxygens_on_Hf": 0.43}}, "Si_O_Si_bridges": 45, "oxygens_on_one_Si": 6, "O_O_bonds": 0}, "structure_from_the_learned_potentials": {"cell_angstrom": [10.5, 10.5, 29.0], "elements": "O O O Si O Si Si Si Si O O O Si O O Si O O Si O Si O O Si O Si O Si O Si O O O O O Si O O Si O Si O O O O O O Si O O O O O O O Si O Si Si Si Si O Si O O O O O Si O O O O Hf O Hf Hf O O O O O O O O O Hf Hf O O O Hf O Hf O O O O Hf O Hf O O O Hf O Hf Hf O O O O Hf Hf Hf O Hf Hf O Hf O O O Hf Hf Hf O O O Hf O Hf O O O O O O O O Hf O O O O Sc O O O Zr O O O Sc Sc O O Sc O Sc Zr O O O Sc", "tags": "101001111001011111000011000010001111110101010010000100011110101101010100221221221222211121211122222122112111212212211112111122121221112121111222111111111111111111111", "positions_angstrom": [[2.58, 5.088, 10.45], [8.64, 5.703, 7.649], [2.13, 9.762, 9.256], [5.654, 4.928, 6.84], [6.681, 10.021, 8.949], [5.906, 0.975, 9.255], [0.826, 4.21, 13.12], [2.511, 6.27, 11.592], [1.484, 4.737, 9.314], [6.353, 4.644, 8.286], [8.553, 8.902, 7.531], [0.625, 2.698, 12.206], [1.719, 0.686, 8.63], [10.45, 4.355, 14.511], [7.662, 5.784, 12.459], [9.042, 9.657, 12.073], [4.593, 0.701, 10.131], [10.46, 10.202, 12.5], [2.967, 1.622, 6.061], [2.766, 3.223, 5.75], [8.082, 9.222, 9.028], [2.188, 3.916, 8.119], [8.497, 8.356, 12.856], [0.315, 2.448, 10.63], [8.873, 7.211, 5.502], [7.969, 4.474, 8.496], [9.904, 9.843, 5.49], [2.728, 4.519, 6.704], [7.98, 3.143, 12.184], [0.227, 0.651, 6.031], [0.451, 7.987, 6.872], [4.494, 1.259, 5.568], [2.826, 0.966, 12.214], [8.924, 9.137, 10.338], [8.242, 4.646, 10.072], [2.761, 8.309, 9.506], [9.404, 1.698, 10.454], [6.332, 7.793, 11.652], [8.563, 2.838, 6.108], [1.45, 1.597, 9.896], [8.208, 5.837, 6.079], [5.416, 1.531, 12.483], [2.876, 1.287, 7.655], [6.91, 1.893, 10.095], [8.455, 3.114, 7.722], [5.592, 3.574, 5.974], [1.767, 5.581, 12.839], [9.53, 8.482, 6.318], [0.432, 0.506, 7.647], [6.58, 5.996, 6.031], [1.726, 0.815, 5.369], [1.936, 7.56, 10.718], [4.114, 5.325, 6.965], [0.811, 6.047, 8.658], [7.326, 1.817, 5.693], [7.238, 7.28, 12.938], [10.497, 1.268, 15.166], [4.291, 0.597, 11.774], [4.766, 8.11, 11.528], [1.43, 6.865, 7.406], [8.004, 1.801, 11.276], [1.761, 5.754, 6.255], [8.523, 4.658, 11.708], [0.272, 3.827, 9.813], [8.563, 4.352, 5.423], [4.489, 9.528, 12.242], [5.712, 1.647, 7.807], [4.323, 8.283, 9.961], [5.797, 2.002, 6.236], [6.509, 7.246, 14.363], [2.737, 7.598, 8.036], [9.898, 2.016, 5.727], [8.151, 3.078, 21.818], [9.625, 10.077, 23.202], [4.04, 10.346, 17.72], [9.626, 3.077, 23.202], [1.787, 8.327, 22.099], [4.278, 8.376, 19.528], [0.42, 4.825, 23.57], [2.9, 6.577, 21.814], [4.016, 6.387, 17.909], [5.621, 6.579, 21.62], [8.479, 1.328, 23.631], [3.228, 4.827, 23.628], [8.149, 6.58, 21.818], [1.384, 6.593, 17.982], [5.369, 3.138, 19.446], [9.488, 2.941, 15.641], [0.42, 8.328, 23.573], [9.445, 1.234, 19.769], [5.62, 10.077, 21.621], [5.328, 10.134, 19.462], [4.27, 1.407, 19.718], [0.12, 6.634, 19.541], [0.374, 3.076, 21.614], [5.669, 1.327, 23.577], [2.903, 3.077, 21.814], [8.48, 8.329, 23.631], [4.374, 3.076, 23.204], [1.492, 1.229, 19.974], [7.038, 1.328, 22.106], [3.227, 1.328, 23.628], [9.433, 2.604, 17.665], [2.176, 10.329, 14.952], [7.039, 4.828, 22.104], [3.934, 6.844, 12.142], [5.343, 6.545, 19.477], [0.23, 10.034, 19.474], [0.371, 10.076, 21.615], [6.744, 4.941, 19.9], [0.372, 6.578, 21.616], [8.481, 4.83, 23.63], [8.059, 8.387, 18.367], [7.036, 8.329, 22.108], [1.79, 4.826, 22.099], [9.454, 8.417, 19.819], [2.674, 4.82, 18.312], [3.386, 3.666, 15.431], [10.051, 4.858, 12.099], [4.371, 10.077, 23.205], [1.485, 10.048, 17.821], [5.847, 10.179, 14.889], [1.447, 4.874, 19.98], [8.009, 4.928, 18.11], [1.788, 1.328, 22.098], [9.625, 6.578, 23.202], [3.956, 3.211, 17.718], [5.669, 4.827, 23.575], [7.722, 2.26, 15.208], [4.372, 6.576, 23.205], [5.624, 3.076, 21.62], [8.018, 1.262, 18.35], [6.668, 6.646, 17.758], [6.777, 8.274, 19.935], [3.227, 8.327, 23.626], [1.503, 8.326, 19.919], [0.42, 1.328, 23.57], [6.765, 1.31, 19.962], [6.902, 3.089, 18.069], [9.306, 10.023, 17.762], [0.098, 2.977, 19.496], [2.899, 10.078, 21.815], [8.148, 10.078, 21.818], [5.668, 8.327, 23.58], [4.216, 4.783, 19.795], [1.33, 1.027, 13.444], [4.379, 1.823, 15.318], [2.123, 3.282, 13.934], [4.76, 4.974, 15.182], [4.019, 10.098, 15.694], [1.504, 3.012, 18.141], [3.872, 8.161, 16.105], [6.784, 10.076, 18.017], [0.429, 9.878, 16.048], [2.777, 1.414, 18.383], [0.164, 7.971, 15.737], [9.237, 6.76, 17.971], [5.294, 6.705, 15.864], [2.046, 4.851, 16.321], [2.874, 8.187, 18.082], [6.112, 1.493, 14.343], [7.923, 0.398, 12.125], [9.481, 4.724, 19.466], [8.948, 4.847, 16.377], [0.204, 6.098, 16.164]]}, "structure_after_r2SCAN": {"cell_angstrom": [10.5, 10.5, 29.0], "elements": "O O O Si O Si Si Si Si O O O Si O O Si O O Si O Si O O Si O Si O Si O Si O O O O O Si O O Si O Si O O O O O O Si O O O O O O O Si O Si Si Si Si O Si O O O O O Si O O O O Hf O Hf Hf O O O O O O O O O Hf Hf O O O Hf O Hf O O O O Hf O Hf O O O Hf O Hf Hf O O O O Hf Hf Hf O Hf Hf O Hf O O O Hf Hf Hf O O O Hf O Hf O O O O O O O O Hf O O O O Sc O O O Zr O O O Sc Sc O O Sc O Sc Zr O O O Sc", "tags": "101001111001011111000011000010001111110101010010000100011110101101010100221221221222211121211122222122112111212212211112111122121221112121111222111111111111111111111", "positions_angstrom": [[2.506, 5.056, 10.468], [8.64, 5.703, 7.649], [2.115, 9.761, 9.255], [5.654, 4.928, 6.84], [6.681, 10.021, 8.949], [5.889, 0.965, 9.241], [0.792, 4.227, 13.015], [2.492, 6.273, 11.579], [1.445, 4.72, 9.298], [6.353, 4.644, 8.286], [8.553, 8.902, 7.531], [0.517, 2.724, 12.094], [1.719, 0.686, 8.63], [10.341, 4.372, 14.345], [7.688, 5.782, 12.474], [9.004, 9.66, 12.031], [4.547, 0.656, 10.051], [10.417, 10.212, 12.438], [2.967, 1.622, 6.061], [2.766, 3.223, 5.75], [8.082, 9.222, 9.028], [2.188, 3.916, 8.119], [8.451, 8.376, 12.833], [0.245, 2.44, 10.53], [8.873, 7.211, 5.502], [7.969, 4.474, 8.496], [9.904, 9.843, 5.49], [2.728, 4.519, 6.704], [8.038, 3.147, 12.14], [0.227, 0.651, 6.031], [0.451, 7.987, 6.872], [4.494, 1.259, 5.568], [2.787, 0.916, 12.122], [8.924, 9.13, 10.333], [8.208, 4.678, 10.062], [2.757, 8.314, 9.495], [9.352, 1.66, 10.348], [6.339, 7.752, 11.554], [8.563, 2.838, 6.108], [1.436, 1.614, 9.874], [8.208, 5.837, 6.079], [5.372, 1.541, 12.34], [2.876, 1.287, 7.655], [6.863, 1.92, 10.077], [8.455, 3.114, 7.722], [5.592, 3.574, 5.974], [1.746, 5.618, 12.838], [9.53, 8.482, 6.318], [0.432, 0.506, 7.647], [6.58, 5.996, 6.031], [1.726, 0.815, 5.369], [1.934, 7.563, 10.701], [4.114, 5.325, 6.965], [0.811, 6.047, 8.658], [7.326, 1.817, 5.693], [7.209, 7.285, 12.883], [10.356, 1.308, 14.947], [4.252, 0.569, 11.687], [4.774, 8.088, 11.47], [1.43, 6.865, 7.406], [7.987, 1.805, 11.223], [1.761, 5.754, 6.255], [8.538, 4.685, 11.674], [0.196, 3.801, 9.685], [8.563, 4.352, 5.423], [4.49, 9.508, 12.179], [5.712, 1.647, 7.807], [4.323, 8.271, 9.912], [5.797, 2.002, 6.236], [6.41, 7.277, 14.26], [2.737, 7.598, 8.036], [9.898, 2.016, 5.727], [7.802, 3.112, 21.525], [9.276, 10.111, 22.909], [3.762, 10.364, 17.446], [9.277, 3.111, 22.91], [1.438, 8.361, 21.806], [3.954, 8.415, 19.237], [0.071, 4.859, 23.277], [2.551, 6.611, 21.522], [3.738, 6.422, 17.636], [5.272, 6.613, 21.328], [8.13, 1.362, 23.338], [2.879, 4.861, 23.336], [7.8, 6.614, 21.526], [1.103, 6.588, 17.717], [5.086, 3.166, 19.158], [9.347, 2.955, 15.455], [0.071, 8.362, 23.28], [9.11, 1.26, 19.5], [5.271, 10.112, 21.328], [5.019, 10.175, 19.176], [3.944, 1.448, 19.424], [-0.198, 6.667, 19.254], [0.025, 3.11, 21.322], [5.32, 1.361, 23.285], [2.554, 3.112, 21.521], [8.131, 8.364, 23.338], [4.025, 3.11, 22.912], [1.162, 1.275, 19.671], [6.689, 1.363, 21.813], [2.878, 1.362, 23.335], [9.218, 2.596, 17.429], [2.001, 10.344, 14.805], [6.69, 4.862, 21.812], [3.941, 6.824, 12.086], [5.044, 6.588, 19.202], [-0.1, 10.071, 19.193], [0.022, 10.11, 21.323], [6.436, 4.984, 19.603], [0.023, 6.612, 21.323], [8.132, 4.864, 23.337], [7.762, 8.435, 18.09], [6.687, 8.363, 21.815], [1.44, 4.86, 21.806], [9.122, 8.464, 19.55], [2.396, 4.859, 18.065], [3.301, 3.681, 15.298], [10.085, 4.931, 11.946], [4.022, 10.111, 22.913], [1.207, 10.077, 17.578], [5.744, 10.182, 14.71], [1.123, 4.9, 19.696], [7.725, 4.993, 17.822], [1.439, 1.362, 21.806], [9.276, 6.612, 22.909], [3.711, 3.243, 17.427], [5.32, 4.861, 23.282], [7.587, 2.184, 15.178], [4.023, 6.61, 22.912], [5.275, 3.111, 21.328], [7.721, 1.307, 18.046], [6.377, 6.685, 17.475], [6.449, 8.304, 19.64], [2.878, 8.361, 23.334], [1.17, 8.349, 19.621], [0.071, 1.362, 23.277], [6.436, 1.362, 19.654], [6.643, 3.142, 17.786], [9.029, 10.048, 17.459], [-0.19, 3.006, 19.209], [2.55, 10.112, 21.522], [7.799, 10.112, 21.525], [5.319, 8.361, 23.287], [3.91, 4.805, 19.521], [1.26, 1.074, 13.331], [4.236, 1.806, 15.11], [2.033, 3.254, 13.784], [4.709, 4.928, 15.0], [3.866, 10.096, 15.446], [1.239, 3.067, 17.841], [3.683, 8.174, 15.834], [6.488, 10.12, 17.744], [0.19, 9.899, 15.802], [2.463, 1.422, 18.093], [0.039, 7.983, 15.484], [8.933, 6.814, 17.702], [5.084, 6.713, 15.677], [1.922, 4.924, 16.041], [2.57, 8.217, 17.799], [5.998, 1.498, 14.221], [7.889, 0.404, 12.066], [9.174, 4.754, 19.176], [8.776, 4.852, 16.154], [0.047, 6.102, 15.872]]}, "run_times": ["melt and quench of 2 cells with the learned potential PET-MAD, 64 runs (165 atoms): 1,986 to 4,777 s each on 4 vCPUs (AMD EPYC, Intel Xeon).", "r²SCAN relaxation, 128 runs (165 atoms): 116 to 967 s each on 16 vCPUs (AMD EPYC, Intel Xeon).", "HSE06 single point, 4 runs (165 atoms): 430 to 681 s each on 16 vCPUs (AMD EPYC)."]}